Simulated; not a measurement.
{"property": "formation energy and charge levels of a defect in a 2D semiconductor or insulator", "host": "monolayer PtSe₂ (1T)", "formula": "PtSe2", "defect": "the atoms of NO on a site of Se", "symbol": "NO_Se", "series": ["Groups on a site of Se, in monolayer PtSe₂, with what is put in changing", "Monolayers with NO on the site of an anion, with the host changing"], "method": "Plane-wave PAW DFT in our DFT code, on a free-standing monolayer that repeats only in its plane, with no symmetry and no vibrations. r²SCAN+rVV10 made 96 rough relaxations in a cell of 36 sites at one k-point, from different sites, remade bonds, random moves and net spins, and from the lowest neutral shapes among 120 relaxations in the learned potential PET-MAD and in another. r²SCAN+rVV10 relaxed the lowest few at each charge in the main cell of 75 sites at Γ, and HSE06, which has no dispersion here, relaxed the lowest few of those, and each charge's shape at the next. r²SCAN+rVV10 also tried HSE06's lowest. rev-vdW-DF2 relaxed only r²SCAN+rVV10's lowest, or failing that HSE06's. Each of these three functionals has its own lattice, which is held. Forces were brought under 0.025 eV/Å. The charges from −2 to +2 were tried. The screened hybrid is a single point on HSE06's structure. It is r²SCAN with a share of exact exchange that follows the sheet's calculated screening, from 6% at short range to 100% at long range. Spin–orbit coupling is only in the values that name it, which are single points with any moment along the normal. Each listed charge's lowest state in the main cell was tested by our DFT code's search for lower electronic states. A charged cell is corrected to a lone defect by our own form of the dielectric-slab correction (after Komsa and others, Phys. Rev. X 4, 031044), with r²SCAN+rVV10's static polarisabilities and the far atoms' potentials.", "lab_check_and_known_error": "This kind missed its lab check for levels, sites and ionisation energies, and passed it for the type of doping. The levels were measured by tunnelling in Mo and W dichalcogenides on substrates, while these sheets are free, and are themselves uncertain by 0.1 to 0.35 eV. With spin–orbit shifts added, HSE06's one-electron levels missed 21 measured depths by 0.30 eV on average (14% of the gap, against a mark of 10%), mostly by being shallower, and ordered 87% of clearly different pairs rightly. Its charge transition levels missed 12 by 0.29 eV (15%), the screened hybrid's by 0.27 (14%), and both ordered only 55% rightly. HSE06 had the measured type of doping in 24 of 26 cases, and the site, shape or spin in 10 of 14, some of them measured on thicker crystals, and two hosts' ionisation energies missed by 3% on average. Before doubtful measurements were set aside those were 25 of 29, 10 of 15 and, for three hosts, 6%. No formation energy was checked against a measurement. In r²SCAN+rVV10, and mostly in Mo and W dichalcogenides, a cell about twice as large moved formation energies and levels by 0.02 eV on average (under 1% of the mean energy or gap), though a shallow carrier's can move by 0.2. In that functional VASP repeated 49 formation energies to 0.02 eV on average (0.7% of their mean size), and 99 levels to under 0.01 eV (0.3% of the gap). In 59 cases from across this kind, a search with three times the starts found an HSE06 state that was over 0.1 eV lower (4% of a typical gap) at 10 of 195 charges, by up to 0.85 eV, though at none in a Mo or W dichalcogenide.", "definitions": "A defect counts as named while its guests stay near their sites and no other atom leaves its own by most of a bond. Other defects of the same atoms, such as swaps, weren't searched in full. Charge transition levels are thermodynamic, between the lowest shapes and spins found at each charge, and include the weakly screened energy of charging a sheet in vacuum. Of the band gaps, only the screened hybrid's and G₀W₀'s have that energy too, so a level just beyond another method's edge (a negative depth) can be inside a free sheet's gap. The screened hybrid's depths can be a few tenths of an eV too large, as its gap is mostly wider than G₀W₀'s and lacks spin–orbit coupling. A substrate or a dielectric would narrow the gap, and make donors and acceptors shallower. A carrier spreads over the cell if its mean weight on the outer half of the atoms is over 60% of that on all. A charge that is only such a carrier isn't counted, and a method that doesn't hold a charge has no value for its levels. A defect that is positive at mid-gap acts as a donor, and one that is negative as an acceptor, while a neutral one may still be a deep trap. There two charges are given where a level lies within 0.1 eV, and a neutral defect's spread carrier counts as given up. The screening length is 2π times the in-plane polarisability. One-electron levels are Kohn–Sham eigenvalues above that method's valence band, aligned by the far atoms with no charge correction. They're among the ten bands on either side of the last filled one, less those that spread over the cell. Without spin or spin–orbit coupling each holds two electrons. HSE06's solid reservoirs have r²SCAN+rVV10's cells, which are scaled to its own minimum unless they hold layers, chains or molecules. In a limit that is rich in one of the host's elements, the monolayer sets the other's, and no further compound is considered. A method in which the monolayer is unstable against its elements has no such limits. Heights count from the bent sheet, and nearest atoms are in Å from the defect's middle, with z along the normal. Moments are Hirshfeld's. A small v is a vacancy.", "notes": ["HSE06 suits metals poorly, so its formation energies that rest on metallic Pt are less sure, though the levels don't rest on that. In HSE06, r²SCAN+rVV10 and rev-vdW-DF2 that metal has a cohesion of about 4.9, 6.1 and 5.9 eV an atom.", "At the charge +2, r²SCAN+rVV10 didn't hold a further hole at the defect.", "In r²SCAN+rVV10 the level to the charge -2 lies well inside the conduction band, and isn't listed."], "host_values": {"lattice_constants_Å": {"HSE06": [3.692], "r²SCAN+rVV10": [3.684], "rev-vdW-DF2": [3.719]}, "bonds_in_HSE06_Å": {"Pt–Se": [2.5]}, "band_gap_eV": {"HSE06": 1.98, "screened hybrid": 2.47, "r²SCAN+rVV10": 1.57, "rev-vdW-DF2": 1.3, "r²SCAN+rVV10 with spin–orbit coupling": 1.4, "G₀W₀ from r²SCAN, on HSE06's structure": 2.35}, "valence_band_from_the_vacuum_eV": {"HSE06": -6.13, "screened hybrid": -6.44, "r²SCAN+rVV10": -5.95, "rev-vdW-DF2": -5.86, "r²SCAN+rVV10 with spin–orbit coupling": -5.75}, "static_screening_length_in_r²SCAN+rVV10_Å": 45.9, "formation_energy_eV_per_formula_unit": {"HSE06": -1.55, "r²SCAN+rVV10": -1.06, "rev-vdW-DF2": -0.88}}, "formation_energy_when_neutral_eV": {"caution": "Some of these results are doubtful; see the notes after them.", "from N₂ gas, O₂ gas and solid Se (P3_121)": {"HSE06": 1.96, "r²SCAN+rVV10": 1.31, "rev-vdW-DF2": 1.17}, "on the two limits": "They are lower bounds, since a guest's own compounds with the host's elements may form first, which can raise them by several eV.", "Pt-rich, with N from N₂ gas and O from O₂ gas": {"HSE06": 1.18, "r²SCAN+rVV10": 0.78, "rev-vdW-DF2": 0.73}, "Se-rich, with N from N₂ gas and O from O₂ gas": {"HSE06": 1.96, "r²SCAN+rVV10": 1.31, "rev-vdW-DF2": 1.17}, "notes_on_the_results": {"caution": ["The defect overlaps its images, so this value depends on the cell's size. In r²SCAN+rVV10 it moves by +0.16 eV from Γ to the zone's boundary."]}}, "charge_with_the_Fermi_level_at_mid_gap": {"HSE06": "0", "screened hybrid": "0", "r²SCAN+rVV10": "0", "rev-vdW-DF2": "0"}, "charges_stable_within_the_gap": {"HSE06": [1, 0, -1], "screened hybrid": [1, 0, -1]}, "charge_transition_levels": [{"transition": "(+1/0)", "from_the_vacuum_eV": {"HSE06": -5.93, "screened hybrid": -6.06, "r²SCAN+rVV10": -6.03, "rev-vdW-DF2": -5.88, "r²SCAN+rVV10 with spin–orbit coupling": -6.01}, "above_the_valence_band_eV": {"HSE06": 0.2, "screened hybrid": 0.38, "r²SCAN+rVV10": -0.08, "rev-vdW-DF2": -0.02, "r²SCAN+rVV10 with spin–orbit coupling": -0.26}, "below_the_conduction_band_eV": {"HSE06": 1.78, "screened hybrid": 2.09, "r²SCAN+rVV10": 1.65, "rev-vdW-DF2": 1.32, "r²SCAN+rVV10 with spin–orbit coupling": 1.65}}, {"transition": "(0/-1)", "caution": "Some of these results are doubtful; see the notes after them.", "from_the_vacuum_eV": {"HSE06": -4.46, "screened hybrid": -4.58, "r²SCAN+rVV10": -4.63, "rev-vdW-DF2": -4.79, "r²SCAN+rVV10 with spin–orbit coupling": -4.62}, "above_the_valence_band_eV": {"HSE06": 1.67, "screened hybrid": 1.86, "r²SCAN+rVV10": 1.32, "rev-vdW-DF2": 1.07, "r²SCAN+rVV10 with spin–orbit coupling": 1.13}, "below_the_conduction_band_eV": {"HSE06": 0.31, "screened hybrid": 0.61, "r²SCAN+rVV10": 0.26, "rev-vdW-DF2": 0.24, "r²SCAN+rVV10 with spin–orbit coupling": 0.27}, "notes_on_the_results": {"caution": ["The defect overlaps its images, so this value depends on the cell's size. In r²SCAN+rVV10 it moves by +0.13 eV from Γ to the zone's boundary."]}}], "agreement_of_the_methods": "HSE06, r²SCAN+rVV10 and rev-vdW-DF2 agree on the sign of the formation energy from the elements, and span 0.79 eV, or 40% of the largest. HSE06, screened hybrid, r²SCAN+rVV10 and rev-vdW-DF2 agree on its charge at mid-gap. From the vacuum, the 4 functionals' (+1/0) levels span 0.18 eV, or 9% of HSE06's gap. From the vacuum, the 4 functionals' (0/-1) levels span 0.33 eV, or 17% of HSE06's gap.", "states": [{"charge": 1, "method": "HSE06", "net_spin_μB": 0, "structure": "One N lies 0.20 Å inwards and 0.57 Å sideways from a site of Se, with 1 O at 1.17 Å and 2 Pt at 2.12 Å. From it, that site's other neighbours are 1 Pt at 3.03 Å. One O lies 0.93 Å outwards and 0.28 Å sideways from a site of Se, with 1 N at 1.17 Å.", "Bader_charges_e": ["N +0.11", "O -0.41"], "one_electron_levels_in_the_gap_eV": {"HSE06": ["1.08: empty, 56% on Se, 39% on Pt", "1.86: empty, 33% on Se, 26% on Pt, 23% on N, 18% on O"], "r²SCAN+rVV10 with spin–orbit coupling": ["0.47 (×2): empty", "0.98 (×2): empty"]}, "charge_correction_eV": 0.71, "nearest_atoms": ["N -0.13 -0.07 1.08", "O 0.13 0.07 2.22", "Pt 0.29 -1.85 0.02", "Pt -1.46 1.18 0.02", "Pt 2.28 1.32 -0.12", "Se -1.55 -0.89 -1.37", "Se -1.52 -2.99 1.30", "Se -3.35 0.18 1.30", "Se 2.18 -0.84 -1.32", "Se 0.36 2.31 -1.32", "Se 2.17 -2.91 1.32", "Se -1.44 3.34 1.32", "Se 4.03 0.25 1.26", "Se 2.23 3.37 1.26"], "next_states_found": [{"higher_by_eV": {"HSE06": 0.23}, "net_spin_μB": 2, "structure": "One N lies 0.26 Å inwards from a site of Se, with 1 O at 1.19 Å and 3 Pt at 2.35 Å. One O lies 0.93 Å outwards from a site of Se, with 1 N at 1.19 Å."}, {"higher_by_eV": {"HSE06": 0.37}, "net_spin_μB": 2, "structure": "One N lies 0.22 Å inwards and 0.49 Å sideways from a site of Se, with 1 O at 1.21 Å and 2 Pt at 2.18 Å. From it, that site's other neighbours are 1 Pt at 2.90 Å. One O lies 0.26 Å outwards and 0.62 Å sideways from a site of Se, with 1 N at 1.21 Å and 1 Pt at 2.19 Å."}]}, {"charge": 0, "method": "HSE06", "net_spin_μB": 1, "structure": "One N lies 0.41 Å inwards and 0.48 Å sideways from a site of Se, with 1 O at 1.26 Å and 2 Pt at 2.08 Å. From it, that site's other neighbours are 1 Pt at 2.82 Å. One O lies 0.16 Å outwards and 0.64 Å sideways from a site of Se, with 1 N at 1.26 Å and 1 Pt at 2.12 Å.", "largest_moments_μB": ["N 0.54", "O 0.15", "Se 0.11", "Pt 0.05"], "Bader_charges_e": ["N -0.10", "O -0.58"], "one_electron_levels_in_the_gap_eV": {"HSE06": ["1.71: down, empty, 45% on Se, 33% on Pt, 18% on N"], "r²SCAN+rVV10 with spin–orbit coupling": ["0.98: empty"]}, "nearest_atoms": ["N 0.48 -0.28 0.87", "O -0.48 0.28 1.45", "Pt 0.16 -2.11 -0.06", "Pt 1.91 0.92 -0.06", "Pt -1.86 1.07 0.06", "Se 2.00 -1.16 -1.45", "Se 0.02 2.05 -1.27", "Se -1.77 -1.05 -1.27", "Se -3.68 -0.02 1.34", "Se -1.82 3.19 1.34", "Se 1.96 -3.22 1.24", "Se 3.78 -0.09 1.24", "Se 1.88 3.05 1.30", "Se -1.70 -3.15 1.30"], "next_states_found": [{"higher_by_eV": {"HSE06": 0.21}, "net_spin_μB": 1, "structure": "One N lies 0.21 Å inwards and 0.57 Å sideways from a site of Se, with 1 O at 1.17 Å and 2 Pt at 2.12 Å. From it, that site's other neighbours are 1 Pt at 3.02 Å. One O lies 0.94 Å outwards and 0.32 Å sideways from a site of Se, with 1 N at 1.17 Å."}]}, {"charge": -1, "method": "HSE06", "net_spin_μB": 0, "structure": "One N lies 0.29 Å inwards and 0.55 Å sideways from a site of Se, with 1 O at 1.27 Å and 2 Pt at 2.10 Å. From it, that site's other neighbours are 1 Pt at 2.92 Å. One O lies 0.13 Å outwards and 0.64 Å sideways from a site of Se, with 1 N at 1.27 Å and 1 Pt at 2.09 Å.", "Bader_charges_e": ["N -0.17", "O -0.58"], "one_electron_levels_in_the_gap_eV": {"HSE06": ["0.18: filled, 61% on Se, 14% on Pt, 13% on O, 11% on N", "0.80: filled, 38% on Se, 29% on N, 22% on Pt, 11% on O"], "r²SCAN+rVV10 with spin–orbit coupling": ["0.10 (×2): filled", "0.60 (×2): filled"]}, "charge_correction_eV": 0.76, "nearest_atoms": ["N 0.52 -0.30 0.96", "O -0.52 0.30 1.40", "Pt -1.88 1.08 0.02", "Pt 0.13 -2.07 -0.09", "Pt 1.85 0.92 -0.09", "Se 1.96 -1.13 -1.47", "Se -1.85 3.20 1.31", "Se -3.70 0.00 1.31", "Se 1.92 -3.19 1.21", "Se 3.72 -0.07 1.21", "Se -0.01 2.06 -1.29", "Se -1.79 -1.02 -1.29", "Se 1.84 3.05 1.27", "Se -1.72 -3.12 1.27"], "next_states_found": [{"higher_by_eV": {"HSE06": 0.07}, "net_spin_μB": 0, "structure": "One N lies 0.41 Å inwards from a site of Se, with 1 O at 1.21 Å and 3 Pt at 2.24 Å. One O lies 0.80 Å outwards from a site of Se, with 1 N at 1.21 Å."}]}], "lowest_neutral_shapes_of_the_search": [{"method": "r²SCAN+rVV10, roughly, in the small cell", "above_the_lowest_eV": 0.0, "net_spin_μB": 1, "structure": "One N lies 0.41 Å inwards and 0.48 Å sideways from a site of Se, with 1 O at 1.26 Å and 2 Pt at 2.09 Å. From it, that site's other neighbours are 1 Pt at 2.83 Å. One O lies 0.16 Å outwards and 0.64 Å sideways from a site of Se, with 1 N at 1.26 Å and 1 Pt at 2.13 Å."}, {"method": "r²SCAN+rVV10, roughly, in the small cell", "above_the_lowest_eV": 0.25, "net_spin_μB": 1, "structure": "One N lies 0.34 Å inwards and 0.23 Å sideways from a site of Se, with 1 O at 1.21 Å and 2 Pt at 2.19 Å. From it, that site's other neighbours are 1 Pt at 2.54 Å. One O lies 0.86 Å outwards and 0.14 Å sideways from a site of Se, with 1 N at 1.21 Å."}, {"method": "r²SCAN+rVV10, roughly, in the small cell", "above_the_lowest_eV": 0.8, "net_spin_μB": 1, "structure": "One N lies 0.21 Å outwards and 0.74 Å sideways from a site of Se, with 1 O at 1.29 Å and 1 Pt at 2.01 Å. From it, that site's other neighbours are 2 Pt at 3.00 and 3.05 Å. One O lies 0.18 Å inwards and 0.48 Å sideways from a site of Se, with 1 N at 1.29 Å and 2 Pt at 2.25 Å."}], "run_times": ["r²SCAN+rVV10 single point in our DFT code (36 atoms): 16 s on 4 vCPUs (AMD EPYC).", "r²SCAN+rVV10 rough relaxations of the search, up to eight in turn, in our DFT code, 21 runs (37 atoms): 28 to 1,244 s each on 4 vCPUs (AMD EPYC 9755).", "relaxations with a learned potential, and not DFT (37 atoms): 5 s on one shared H100.", "relaxations with the learned potential PET-MAD, and not DFT (37 atoms): 116 s on 16 vCPUs (AMD EPYC).", "r²SCAN+rVV10 single point in our DFT code, 5 runs (75 to 76 atoms): 33 to 137 s each on 16 vCPUs (AMD EPYC, AMD EPYC 9755, Intel Xeon 6975P-C).", "r²SCAN+rVV10 relaxation in our DFT code, 10 runs (76 atoms): 90 to 623 s each on 16 vCPUs (AMD EPYC 9755, Intel Xeon 6975P-C, Intel Xeon Platinum 8488C).", "HSE06 single point in our DFT code (75 atoms): 195 s on 16 vCPUs (AMD EPYC).", "HSE06 relaxation in our DFT code, 8 runs (76 atoms): 14 to 26 s each on one H100.", "HSE06 search for a lower electronic state in our DFT code, 4 runs (76 atoms): 32 to 51 s each on one H100.", "r²SCAN+rVV10 search for a lower electronic state in our DFT code, 4 runs (76 atoms): 278 to 558 s each on 16 vCPUs (AMD EPYC 9755, Intel Xeon 6975P-C).", "screened hybrid single point in our DFT code (75 atoms): 23 s on one H200.", "screened hybrid single point with a search for a lower electronic state in our DFT code, 3 runs (76 atoms): 39 to 73 s each on one H100.", "rev-vdW-DF2 single point in our DFT code (75 atoms): 33 s on 16 vCPUs (AMD EPYC).", "rev-vdW-DF2 relaxation with a search for a lower electronic state in our DFT code, 3 runs (76 atoms): 106 to 284 s each on 16 vCPUs (AMD EPYC 9755).", "r²SCAN+rVV10 spin–orbit single point in our DFT code (75 atoms): 12 s on one H100.", "r²SCAN+rVV10 spin–orbit single point with a search for a lower electronic state in our DFT code, 3 runs (76 atoms): 19 to 28 s each on one H100."]}